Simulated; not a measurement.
{"formula": "ZnGeN2", "space_group": "Pna2_1", "property": "the gap in a hybrid whose share of exact exchange follows the crystal's screening", "method": {"name": "a dielectric-dependent hybrid, starting from the crystal as relaxed in r²SCAN", "program": "dft", "run_in": "DD-r²SCANH with spin–orbit coupling", "in_general": "DD-r²SCANH is r²SCAN with a share 1/ε∞ of exact exchange at every range. Elements beyond Ni bring spin–orbit coupling, except beside some lanthanides. Zero-point motion, narrowing wide gaps by up to 1 eV, is omitted. Allowing for both, over 39 solids (Riemelmoser et al., 2026, Nat. Commun. 17, 8323) its mean error was 0.1 eV for gaps under 4.5 eV and 0.4 above. HSE06 rivals it only below 2 eV. The DFT code gives the permittivity and the levels, and our own scripts find the band edges among them.", "caveats": ["This hybrid has no fitted number, but its authors chose r²SCAN as its base by agreement with measured band gaps, and this crystal may have been among those compared."]}, "notes": ["The DFT code calculated the crystal as relaxed in r²SCAN, with no atom moved, in the dielectric-dependent hybrid DD-r²SCANH, which here is r²SCAN with 18.1% exact exchange at every range."], "structure": {"cell": {"a": 5.447, "b": 6.425, "c": 5.188}, "sites": [["Zn", "4a", 0.0837, 0.1246, 0], ["Ge", "4a", 0.0767, 0.6254, 0.0008], ["N", "4a", 0.0661, 0.61, 0.3595], ["N", "4a", 0.0979, 0.1403, 0.3929]], "relaxed_in": "r²SCAN", "starting_structure": "a measured one from the Crystallography Open Database"}, "values": {"band_gap_by_DD-r²SCANH_in_eV": 3.68, "excess_of_the_least_direct_gap_over_the_band_gap_by_DD-r²SCANH_in_eV": 0, "electronic_permittivity_by_r²SCAN": 5.52}, "notes_on_the_results": {"notes": ["That share is the inverse of the electronic permittivity, which by perturbation theory in r²SCAN is 5.52, the mean of the principal values 5.46, 5.49 and 5.60.", "Band gap in DD-r²SCANH, with spin–orbit coupling: 3.68 eV, direct, at Γ. Without the coupling the band gap is the same."]}, "run_times": {"this_calculation": ["r²SCAN DFPT permittivity and Born charges with their ground state (16 atoms, 96 k-points, further k-points of its own for the field's response): 51 s on 16 vCPUs (Intel Xeon).", "r²SCAN-based global hybrid single point with band energies (16 atoms, 54 k-points, bands at 3 k-points): 55 s on 16 vCPUs (AMD EPYC).", "r²SCAN+SOC single point with band energies (16 atoms, 36 k-points, with a search for the band edges over many further k-points): 21 s on 16 vCPUs (AMD EPYC).", "r²SCAN-based global hybrid+SOC single point (16 atoms, 54 k-points): 4.3 min on 16 vCPUs (AMD EPYC).", "Together these used 1.7 vCPU-hours."]}}